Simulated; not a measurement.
{"formula": "AgCuAl2Te4", "space_group": "I-4", "property": "refractive index and optical absorption", "method": {"name": "r²SCAN+rVV10 by independent particles, moved to HSE06's gap, without excitons, local fields, phonons or spin–orbit coupling", "program": "dft", "known_error": "In our tests on 54 crystals with direct gaps over 1.2 eV, it missed the refractive index measured below the gap by 3% on average, while Abbe numbers were about a quarter too high, and absorption near the edge was often only half the measured."}, "notes": ["If p, d or f levels of Te form a band edge, spin–orbit coupling mixes them, which can shrink the spread between polarisations.", "The onsets share the error of HSE06's gap. In our tests on 80 compounds of Cu or Ag, HSE06 missed the measured gap by 0.35 eV on average, and was usually too narrow.", "The remaining notes are on the crystal's structure and ground state.", "r²SCAN+rVV10 puts Cu's and Ag's filled d levels too high, so such a compound's gap is typically 0.6 to 1.1 eV too narrow, and can close.", "With spin–orbit coupling a gap in r²SCAN+rVV10 is usually too narrow, so it needn't be nearer the real one than the gap without."], "caution": "Some of these results are doubtful; see the notes after them.", "values": {"refractive_index_at_long_wavelengths": 2.78, "electronic_permittivity": 7.74, "refractive_index_at_589_nm": 3.15, "refractive_index_at_589_nm_by_polarisation": {"across c": 3.14, "along c": 3.16}, "birefringence_at_long_wavelengths": 0.016, "birefringence_at_589_nm": 0.024, "abbe_number": null, "onset_of_direct_absorption_at_1_per_μm_eV": 2.24, "onset_above_band_gap_eV": 0.12, "onset_of_direct_absorption_at_10_per_μm_eV": 2.9, "direct_absorption_at_589_nm_per_μm": 0, "efficiency_of_an_ideal_solar_cell_0.5_μm_thick_by_direct_absorption_percent": 16.9}, "structure": {"cell": {"a": 6.161, "c": 12.047}, "sites": [["Ag", "2a", 0, 0, 0], ["Cu", "2c", 0, 0.5, 0.25], ["Al", "2b", 0, 0, 0.5], ["Al", "2d", 0, 0.5, 0.75], ["Te", "8g", 0.2372, 0.2445, 0.3693]], "relaxed_in": "r²SCAN+rVV10", "starting_structure": "a calculated one from the Open Quantum Materials Database"}, "ground_state": {"method": "r²SCAN+rVV10", "program": "dft", "energy_above_hull_meV_per_atom": 7, "magnetic_order": "none"}, "notes_on_the_results": {"notes": ["Every transition is moved up by 0.53 eV, which makes the least direct gap 2.13 eV, as in HSE06. That is also its band gap.", "The transition across r²SCAN+rVV10's least direct gap, at Γ, is allowed: its Kane energy 2|p|²/m is 2.9 eV, as a mean over polarisations (0.00 across c and 8.6 along c). Another strong transition lies only 0.10 eV higher, and isn't counted.", "Some polarisation reaches 1 per μm at 2.17 eV, and at 2.26 eV all of them do, a spread of 0.10 eV. By axis, it is first reached at 2.26 eV across c and 2.17 eV along c.", "Up to 9 eV, the mean ε₂, smoothed, has peaks of 12 at 4.4 eV and 12 at 5.9 eV.", "The mean index rises by 0.3434 from 656 to 486 nm, for an Abbe number of 6.3, which doesn't count, since the crystal absorbs at or near those wavelengths.", "Sunlight (AM1.5G) offers 12.0 mA/cm² above the band gap of 2.13 eV, of which a film 500 nm thick on a mirror, with no reflection at its front, absorbs 10.1. With only the radiative loss of a perfect absorber with that gap, a film's efficiency would be 16.9%.", "Spin–orbit coupling, which is left out, narrows the least direct gap by 0.22 eV, and may move the onsets by as much. The absorption at 589 nm could then be much stronger."]}, "run_times": {"this_property": ["HSE06 single point with band energies (8 atoms, 4×4×4 k-mesh, bands at 2 k-points): 2.2 min on 16 vCPUs (AMD EPYC).", "r²SCAN+rVV10 single point with independent-particle optics, 2 runs (8 atoms, 75 k-points): 48 s (1 k-point for the optics, 16 empty bands) and 3.2 min (41 empty bands) on 4 vCPUs (Intel Xeon).", "Together these used 51 vCPU-minutes."]}}